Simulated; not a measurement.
{"formula": "Ir3Si2", "space_group": "P-3m1", "property": "Bader charges", "method": {"name": "r²SCAN, with Bader's analysis of the density", "program": "our DFT code", "known_error": "In our tests on over 100 crystals, our DFT code's and VASP's mean charges of an element differed by 0.01 e in the median, and by about 0.3 e at most, in perchlorates, where our DFT code's match a calculation with all the electrons."}, "notes": ["Sites are numbered by element in the order of the structure's list, and are given only where an element's atoms differ by 0.05 e or more.", "A Bader charge is not an oxidation state: in a salt it's usually smaller, and in an alloy it also counts how the atoms share the space.", "Our own script averages the atoms' charges, and gives any maximum of the density on a bond between two like atoms of a non-metal or metalloid to those atoms.", "Electrons between the atoms, as in an electride, count as an atom's unless the density has a maximum there.", "The values leave out spin–orbit coupling."], "structure": {"cell": {"a": 3.976, "c": 5.152}, "sites": [["Ir", "1a", 0, 0, 0], ["Ir", "2d", "1/3", "2/3", 0.3272], ["Si", "2d", "1/3", "2/3", 0.7952]], "relaxed_in": "r²SCAN", "starting_structure": "a calculated one from the Open Quantum Materials Database"}, "values": {"mean_charges_e": {"Ir": -1.1, "Si": 1.66}, "charges_of_unlike_sites_e": {"Ir1": -0.93, "Ir2": -1.19}, "mean_basin_volumes_Å3": {"Ir": 18.7, "Si": 7.2}}, "ground_state": {"method": "r²SCAN", "program": "our DFT code", "energy_above_hull_meV_per_atom": 0, "magnetic_order": "none"}, "run_times": {"this_property": ["Our DFT code, r²SCAN single point with Bader charges (5 atoms, 1,470 k-points): 34 s on 4 vCPUs (Intel Xeon)."]}}